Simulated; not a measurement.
{"formula": "MgSiO3", "space_group": "Pnma", "property": "surface energy and band edges", "of": {"face": "(0 0 1)", "termination": "2 O, with O at 0.44 Å beneath it as cut"}, "method": {"name": "r²SCAN on a slab, with HSE06 for the band edges that are marked so", "program": "dft", "known_error": "In our tests on ten faces, ionisation energies were on average 0.4 eV off in HSE06 and 0.8 in r²SCAN, and up to 1.1 and 1.7 too low (MgO), and seven faces' affinities 0.3 and 0.4 eV off on average, and up to 0.9 and 1.2; the surface energy is untested."}, "notes": ["The band edges are the crystal's own, and leave out the face's states in the gap.", "The cut breaks 17.6 Mg–O (2.02 to 2.27 Å) and 11.8 Si–O (1.80 Å) bonds per nm², for the two new faces together.", "The slab is bare and stoichiometric. A learned potential (PET-OMat) chose its cut and starting positions, from which r²SCAN relaxed it, with its middle held. A reconstruction may have been missed.", "The remaining notes are on the crystal's structure and ground state.", "The measured crystal that matches it was made under high pressure, and may be only metastable at normal pressure.", "A real form can lie above another if it is made at high pressure or temperature. DFT can also misrank two forms, as r²SCAN puts rutile above anatase, and hcp Co above bcc.", "The gap in r²SCAN is typically 20 to 30% too narrow, by our tests."], "caution": "Some of these results are doubtful; see the notes after them.", "structure": {"cell": {"a": 4.933, "b": 6.899, "c": 4.774}, "sites": [["Mg", "4c", 0.0576, 0.25, 0.4849], ["Si", "4a", 0, 0, 0], ["O", "4c", 0.466, 0.25, 0.6034], ["O", "8d", 0.2015, 0.5534, 0.6965]], "relaxed_in": "r²SCAN", "starting_structure": "a measured one from the Crystallography Open Database", "slab": {"atoms": 100, "thickness_A": 23.9, "surface_cell": {"a": 4.93, "b": 6.9, "gamma": 90.0}}}, "values": {"surface_energy_J_per_m2": 1.2, "ionisation_energy_eV": 7.5, "electron_affinity_eV": 0.62, "ionisation_energy_hse06_eV": 8.33, "electron_affinity_hse06_eV": 0.39, "gap_at_face_eV": 5.31, "filled_surface_states_above_valence_top_eV": 0.5, "empty_surface_states_below_conduction_bottom_eV": 1.06, "tensile_surface_stress_averaged_over_directions_N_per_m": -5.9, "outer_atoms_move_out_from_slab_middle_A": {"O": {"least": 0.06, "greatest": 0.3}}}, "ground_state": {"method": "r²SCAN", "program": "dft", "energy_above_hull_meV_per_atom": 201, "magnetic_order": "none"}, "notes_on_the_results": {"notes": ["Relaxing moves Mg atoms by up to 1.5 Å, so the values are of a face that has rearranged, and may no longer end as it was cut.", "The face's states suggest that broken Si–O bonds are left dangling, and a face that rebonds can have a far lower energy and other band edges.", "The gap is wider than any in our tests, so the band edges may be off by more than in those.", "The remaining notes are on the crystal's structure and ground state.", "The crystal lies 201 meV per atom above another structure of this formula, a measured one (COD 1548551) in space group P2_1/c."]}, "run_times": {"this_property": ["The learned potential PET-OMat, first guess at the structure, which DFT may not use (20 atoms): 9 s on 4 vCPUs (Intel Xeon).", "The learned potential PET-OMat, screening and relaxations of candidate slabs, 4 runs: from 2.2 min (at most 128 atoms, 1 face) to 15 min (at most 128 atoms, 12 faces) on 16 vCPUs (AMD EPYC), summing to 22 min.", "r²SCAN relaxation in a fixed cell (60 atoms, 12 k-points, cell with vacuum, 7 steps): 70 s on 4 vCPUs (AMD EPYC 9R45).", "r²SCAN single point (60 atoms, 15 k-points, cell with vacuum): 19 s on 16 vCPUs (AMD EPYC).", "r²SCAN single point, 2 runs (20 atoms, 90 k-points): 4 to 19 s each on 4 vCPUs (AMD EPYC).", "r²SCAN relaxation in a fixed cell, 5 runs (cell with vacuum): from 13 s (40 atoms, 16 k-points, 5 steps) to 71 s (120 atoms, 8 k-points, 8 steps) on 16 vCPUs (AMD EPYC), summing to 3.3 min.", "r²SCAN single point, 6 runs (cell with vacuum): from 13 s (40 atoms, 25 k-points) to 52 s (120 atoms, 10 k-points) on 16 vCPUs, summing to 2.7 min.", "r²SCAN single point, 4 runs: from 7 s (20 atoms, 100 k-points) to 35 s (80 atoms, 3 k-points, cell with vacuum) on 4 vCPUs (AMD EPYC), summing to 92 s.", "r²SCAN single point with band energies, 3 runs (cell with vacuum): from 40 s (60 atoms, 25 k-points, bands at 28 k-points) to 1.7 min (120 atoms, 10 k-points, bands at 18 k-points) on 16 vCPUs (AMD EPYC), summing to 3.6 min.", "r²SCAN single point with band energies, 2 runs (20 atoms, bands at 1 k-point): 7 s (32 k-points) and 7 s (54 k-points) on 4 vCPUs (AMD EPYC).", "HSE06 single point with band energies (20 atoms, 32 k-points, bands at 1 k-point): 11 s on 16 vCPUs (AMD EPYC).", "HSE06 single point, 3 runs (cell with vacuum): from 31 s (40 atoms, 9 k-points) to 1.9 min (80 atoms, 3 k-points) on 16 vCPUs, summing to 3.3 min.", "Together these used 9.5 vCPU-hours.", "These runs were for 3 cuts of its faces together."]}}